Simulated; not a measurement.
{"formula": "Ag2HgSeCl2", "space_group": "Cmc2_1", "property": "refractive index and optical absorption", "method": {"name": "r²SCAN+rVV10 by independent particles, moved to HSE06's gap, without excitons, local fields, phonons or spin–orbit coupling", "program": "dft", "known_error": "In our tests on 54 crystals with direct gaps over 1.2 eV, it missed the refractive index measured below the gap by 3% on average, while Abbe numbers were about a quarter too high, and absorption near the edge was often only half the measured."}, "notes": ["If p, d or f levels of Hg form a band edge, spin–orbit coupling mixes them, which can brighten a weak or forbidden transition, though not one that parity forbids, and can shrink the spread between polarisations.", "The onsets share the error of HSE06's gap. In our tests on 80 compounds of Cu or Ag, HSE06 missed the measured gap by 0.35 eV on average, and was usually too narrow.", "The remaining notes are on the crystal's structure and ground state.", "r²SCAN+rVV10 puts Cu's and Ag's filled d levels too high, so such a compound's gap is typically 1 to 2 eV too narrow, and can close."], "caution": "The crystal's structure or ground state is in some doubt; see the notes after the results.", "values": {"refractive_index_at_long_wavelengths": 2.3, "electronic_permittivity": 5.29, "refractive_index_at_589_nm": 2.44, "refractive_index_at_589_nm_by_polarisation": {"along a": 2.36, "along b": 2.49, "along c": 2.46}, "birefringence_at_long_wavelengths": 0.101, "birefringence_at_589_nm": 0.125, "abbe_number": null, "onset_of_direct_absorption_at_1_per_μm_eV": 2.67, "onset_above_band_gap_eV": 0.43, "onset_of_direct_absorption_at_10_per_μm_eV": 3.55, "direct_absorption_at_589_nm_per_μm": 0, "efficiency_of_an_ideal_solar_cell_0.5_μm_thick_by_direct_absorption_percent": 7.1}, "structure": {"cell": {"a": 14.876, "b": 6.033, "c": 6.386}, "sites": [["Ag", "8b", 0.1678, 0.1138, 0], ["Hg", "4a", 0, 0.4872, 0.3944], ["Se", "4a", 0, 0.1812, 0.1319], ["Cl", "8b", 0.1714, 0.306, 0.6265]], "relaxed_in": "r²SCAN+rVV10", "starting_structure": "a calculated one, made by putting other elements into a structure from the Materials Project or the Crystallography Open Database and relaxing it with the learned potential PET-OMat"}, "ground_state": {"method": "r²SCAN+rVV10", "program": "dft", "energy_above_hull_meV_per_atom": 29, "magnetic_order": "none"}, "notes_on_the_results": {"notes": ["Every transition is moved up by 0.81 eV, which makes the least direct gap 2.62 eV, as in HSE06. The band gap in HSE06 is 2.24 eV, and without phonons nothing is absorbed between the two.", "The transition across r²SCAN+rVV10's least direct gap, at Γ, is weak: its Kane energy 2|p|²/m is 0.91 eV, as a mean over polarisations (0.00 along a, 0.00 along b and 2.7 along c). That is summed over the 2 transitions within about 0.03 eV of the lowest. The first transition at that point whose mean Kane energy is 1 eV or more lies 1.41 eV higher.", "Some polarisation reaches 1 per μm at 2.62 eV, and at 3.01 eV all of them do, a spread of 0.39 eV. By axis, it is first reached at 2.77 eV along a, 3.01 eV along b and 2.62 eV along c.", "Up to 10 eV, the mean ε₂, smoothed by 0.1 eV, has peaks of 7.0 at 4.6 eV, 6.4 at 6.0 eV and 5.4 at 8.3 eV.", "The mean index rises by 0.1413 from 656 to 486 nm, for an Abbe number of 10.2, which doesn't count, since the crystal absorbs at or near those wavelengths.", "Sunlight (AM1.5G) offers 10.0 mA/cm² above the band gap of 2.24 eV, of which a film 500 nm thick on a mirror, with no reflection at its front, absorbs 4.0 by direct transitions. With only the radiative loss of a perfect absorber with that gap, a film's efficiency would be 7.1%. With so indirect a gap a real film also absorbs with a phonon's help, as silicon does, and could be far more efficient.", "The remaining notes are on the crystal's structure and ground state.", "The crystal's relaxation moved far from the starting structure."]}, "run_times": {"this_property": ["HSE06 single point with band energies (12 atoms, 75 k-points, bands at 6 k-points): 41 s on 16 vCPUs (Intel Xeon).", "r²SCAN+rVV10 single point with independent-particle optics (12 atoms, 72 k-points, 142 bands, k·p interpolation between the k-points): 2.0 min on 4 vCPUs (Intel Xeon).", "r²SCAN+rVV10 single point with independent-particle optics (12 atoms, 72 k-points, 1 k-point for the optics, 21 empty bands): 60 s on 4 vCPUs (Intel Xeon).", "Together these used 23 vCPU-minutes."]}}